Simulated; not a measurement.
{"formula": "Sr2YCu2CrO8", "space_group": "P4/mmm", "property": "altermagnetism and spin splitting", "method": {"name": "r²SCAN+U (U = 3 eV on Cu and 1 eV on Cr)", "program": "dft", "known_error": "Its classing of a given order agreed with a second analysis for all 137 antiferromagnets in our tests, so it is as sure as the calculated order and structure."}, "notes": ["In the calculated order, spins are opposed in all of the Cu–Cu pairs at 3.15 Å and in all of the Cr–Cr pairs at 3.85 Å. The real crystal's pattern can be another.", "The remaining notes are on the crystal's structure and ground state.", "In our tests on ten oxides and oxychlorides of divalent Cu, the gap in r²SCAN with a U missed measured ones by 0.4 eV on average, and was from 1.0 too narrow to 0.4 too wide.", "r²SCAN+U can choose the wrong magnetic order, or give one to a crystal that really has none."], "caution": "The crystal's structure or ground state is in some doubt; see the notes after the results.", "values": {"is_altermagnet": false, "largest_spin_moment_within_a_sphere_μB": 0.9}, "structure": {"cell": {"a": 3.848, "c": 11.027}, "sites": [["Sr", "2g", 0, 0, 0.3221], ["Y", "1a", 0, 0, 0], ["Cu", "2h", 0.5, 0.5, 0.1429], ["Cr", "1d", 0.5, 0.5, 0.5], ["O", "2e", 0, 0.5, 0.5], ["O", "2h", 0.5, 0.5, 0.3412], ["O", "4i", 0, 0.5, 0.1301]], "relaxed_in": "r²SCAN+U (U = 3 eV on Cu and 1 eV on Cr)", "starting_structure": "a calculated one from the Alexandria database"}, "ground_state": {"method": "r²SCAN+U", "program": "dft", "energy_above_hull_meV_per_atom": 71, "magnetic_order": "antiferromagnetic"}, "notes_on_the_results": {"notes": ["It isn't an altermagnet, since a translation takes one spin's atoms to the other's, which makes the two spins' bands the same at every k-point. None of the orders that were searched is one.", "The remaining notes are on the crystal's structure and ground state.", "Against the structure on which the magnetic orders were first compared, the lowest one's relaxation strains the crystal by up to 2.6% and shifts atoms by up to 0.09 Å."]}}